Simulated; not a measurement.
{"formula": "C4H8Br4O2Sn", "space_group": "Pbcn", "property": "relaxed structure and formation energy", "method": {"name": "r²SCAN+rVV10", "program": "dft", "known_error": "On molecular and organic crystals with hydrogen in our tests, none with a Hubbard U, it put 14 formation energies 0.1 eV per atom below their measured enthalpies, and made volumes 5% too small, on average. Its competing phases and elements may have used any of our builds. Put on one zero, their energies agreed within 0.13 meV per atom in nine of ten, but about one magnetic run in fifty ended in another state."}, "notes": ["A learned potential took the relaxation's first steps, and DFT finished it. No distortion of lower symmetry was looked for, except any that an order of spins or orbitals brings, so the crystal may be unstable against one.", "The values with spin–orbit coupling rest on a further run, with no atom moved. All the others leave it out.", "The hull is built from a list of measured and predicted phases of these elements, in the same method. Most of those were relaxed by a learned potential and then loosely by DFT, which in a few left the potential's cell as it was.", "The formation energy leaves out zero-point energy, which matters with so much hydrogen.", "An organic compound can lie far above the hull and still keep, since its bonds change only over high barriers.", "The groups are judged by their atoms' distances, and leave out bonds to metals.", "A label such as H1 counts that element's sites, in the structure's order.", "Our list of phases has no other structure of this formula, so none was compared.", "The gap in r²SCAN+rVV10 is typically 20 to 30% too narrow, by our tests."], "values": {"formation_energy_eV_per_atom": -0.469, "energy_above_hull_meV_per_atom": 145, "cohesive_energy_eV_per_atom": 3.87, "band_gap_eV": 2.47, "gap_is_direct": false, "least_direct_gap_eV": 2.5, "density_g_per_cm3": 3.24, "volume_Å3_per_atom": 14.19, "magnetic_order": "none", "formation_energy_with_spin_orbit_eV_per_atom": -0.467, "band_gap_with_spin_orbit_eV": 2.43, "least_direct_gap_with_spin_orbit_eV": 2.45, "covalent_groups_of_non_metals_per_formula_unit": {"C4H8O2": 1}, "dimensions_of_bonding": 1, "is_polar": false, "nearest_neighbours_Å": {"H–C": 1.09, "C–O": 1.45, "Sn–O": 2.31, "Sn–Br": 2.53}, "neighbours": {"Sn": "2 O at 2.31 Å and 4 Br (2 at 2.53 and 2 at 2.55 Å)", "H1, H2, H3 and H4": "1 C at 1.09 to 1.10 Å", "C1 and C2": "2 H at 1.09 to 1.10 Å (110° apart), 1 O at 1.45 Å and 1 C at 1.50 Å (O–C–C 110°)", "O": "2 C at 1.45 Å (110° apart) and 1 Sn at 2.31 Å", "Br1 and Br2": "1 Sn at 2.53 to 2.55 Å"}, "lowest_mixture_of_other_formulas": [{"formula": "SnBr4·3H2O", "space_group": "P2_1/c", "share_of_atoms": 0.491, "formation_energy_eV_per_atom": -0.978, "structure_is_by_analogy": true}, {"formula": "CH4", "space_group": "I-43m", "share_of_atoms": 0.263, "formation_energy_eV_per_atom": -0.258, "structure_is_from": "the Materials Project"}, {"formula": "C", "share_of_atoms": 0.158}, {"formula": "SnBr4", "space_group": "P2_1/c", "share_of_atoms": 0.088, "formation_energy_eV_per_atom": -0.744, "structure_is_from": "the Materials Project"}], "energy_above_that_mixture_meV_per_atom": 145}, "measured": ["Measured at 298 K: a = 8.768 Å, b = 11.293 Å and c = 11.175 Å (Bauer et al., Zeitschrift für Kristallographie - New Crystal Structures 217, 421, 2002; COD 8100703). The relaxed volume is 2.5% smaller. In the measured cell, the relaxed fractional coordinates put every atom but H within 0.07 Å of its measured place, and every H within 0.19 Å. A measured place of H is often rough, above all where it was found with X-rays, which hardly see H and put it too near the atom that it is bonded to.", "Measured: volume 14.56 Å³/atom (298 K, diffraction)."], "structure": {"cell": {"a": 8.709, "b": 11.193, "c": 11.068}, "sites": [["Sn", "4c", 0, 0.2138, 0.25], ["H", "8d", 0.0212, 0.1223, 0.6244], ["H", "8d", 0.1487, 0.0477, 0.8237], ["H", "8d", 0.1921, 0.1528, 0.0203], ["H", "8d", 0.22, 0.0044, 0.5332], ["C", "8d", 0.0612, 0.0506, 0.8939], ["C", "8d", 0.1362, 0.0661, 0.0153], ["O", "8d", 0.0201, 0.0622, 0.1093], ["Br", "8d", 0.0155, 0.3608, 0.0768], ["Br", "8d", 0.213, 0.3234, 0.7714]], "relaxed_in": "r²SCAN+rVV10", "before_relaxation": {"source": "a measured one from the Crystallography Open Database", "space_group": "Pbcn", "cell": {"a": 8.768, "b": 11.293, "c": 11.175}, "sites": [["Sn", "4c", 0, 0.2142, 0.25], ["H", "8d", 0.0085, 0.114, 0.6174], ["H", "8d", 0.1384, 0.0507, 0.8337], ["H", "8d", 0.1912, 0.1366, 0.0176], ["H", "8d", 0.2072, 0.0017, 0.5277], ["C", "8d", 0.0615, 0.0489, 0.8961], ["C", "8d", 0.1354, 0.0625, 0.0149], ["O", "8d", 0.0198, 0.0611, 0.1089], ["Br", "8d", 0.0169, 0.3577, 0.0801], ["Br", "8d", 0.22, 0.3243, 0.7712]]}}, "notes_on_the_results": {"notes": ["The strongest bonds, judged by their lengths, form chains, and the shortest contact between those is H–Br at 2.80 Å. Between atoms other than H it is C–Br at 3.55 Å.", "The formation energy is relative to grey Sn, H₂ molecules, graphite, O₂ molecules and solid Br₂.", "The relaxed crystal is itself among the listed phases, and the Materials Project or the COD lists a sample in its space group.", "No moments survive from a start with parallel spins.", "The band gap is indirect, from the zone-boundary point k = (0.5, 0.5, 0) to Γ. The least direct gap lies at Γ. Here k is in the reciprocal axes of the conventional cell."]}, "run_times": {"relaxation_and_ground_state": ["The learned potential PET-MAD, first guess at the structure, which DFT may not use (76 atoms): 28 s on 4 vCPUs (AMD EPYC).", "r²SCAN+rVV10 single point, 2 runs (76 atoms): 13 s (8 k-points) and 24 s (12 k-points, spin-polarised) on 16 vCPUs (AMD EPYC).", "r²SCAN+rVV10 relaxation, 2 runs (76 atoms): 25 s (54 k-points, 2 steps) and 43 s (12 k-points, 9 steps) on 16 vCPUs (AMD EPYC).", "r²SCAN+rVV10 single point with band energies, 2 runs (76 atoms, 12 k-points): 26 s (bands at 18 k-points) and 42 s (bands at 47 k-points) on 16 vCPUs (AMD EPYC).", "r²SCAN+rVV10+SOC single point with band energies, 2 runs (76 atoms, 8 k-points, bands at 11 k-points): 48 to 55 s each on 16 vCPUs (AMD EPYC).", "Together these used 75 vCPU-minutes."]}}